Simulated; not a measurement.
{"formula": "K2SrSn4", "space_group": "C2/c", "property": "Mössbauer parameters", "of": {"nucleus": "119Sn"}, "method": {"name": "r²SCAN", "program": "dft", "known_error": "In our tests its isomer shifts missed 27 measured ones by 0.12 mm/s on average, and its splittings were typically a quarter off, and too large for tin(II)."}, "notes": ["The parameters are for atoms at rest. Velocities are for the γ ray of 23.87 keV. The splitting has the sign of eQVzz, for the excited level's tabulated quadrupole moment Q of −132 mb (Stone, IAEA, INDC(NDS)-0833, 2021). A site's number counts its element's sites in the structure's order.", "The isomer shift is against CaSnO₃ or SnO₂, from the density at the nucleus by a straight line that is fitted to the measured shifts of 27 sites. How well it ranks similar crystals hasn't been tested.", "Spin–orbit coupling is left out, which can move the gradients at and beside Sn. In our tests it moved some heavy elements' by next to nothing, and Bi's in Bi₂Se₃ by over half."], "caution": "The crystal's structure or ground state is in some doubt; see the notes after the results.", "values": {"sites": {"Sn1": {"isomer_shift_mm_per_s": 2.26, "quadrupole_splitting_mm_per_s": 0.69, "Vzz_1e21_V_per_m2": -8.24, "asymmetry": 0.21, "Vzz_axis": "at 63° to its shortest bond (to Sn)"}, "Sn2": {"isomer_shift_mm_per_s": 2.36, "quadrupole_splitting_mm_per_s": -1.25, "Vzz_1e21_V_per_m2": 14.5, "asymmetry": 0.51, "Vzz_axis": "at 57° to its shortest bond (to Sn)"}}, "mean_isomer_shift_mm_per_s": 2.31}, "structure": {"cell": {"a": 20.677, "b": 6.868, "c": 6.79, "beta": 96.24}, "sites": [["K", "8f", 0.1995, 0.0567, 0.1657], ["Sr", "4e", 0, 0.268, 0.25], ["Sn", "8f", 0.0707, 0.2239, 0.782], ["Sn", "8f", 0.1428, 0.4751, 0.527]], "relaxed_in": "r²SCAN", "starting_structure": "a guess, made by putting other elements into another crystal's structure, and relaxing or resizing it with learned potentials"}, "ground_state": {"method": "r²SCAN", "program": "dft", "energy_above_hull_meV_per_atom": 55, "magnetic_order": "none"}, "notes_on_the_results": {"notes": ["By Löwdin's projections, Sn1's valence shell holds 1.48 s and 2.86 p electrons, of which the p orbital along the axis of Vzz holds 1.09 electrons, and the two across it 0.88 each on average; Sn2's valence shell holds 1.58 s and 2.91 p electrons, of which the p orbital along the axis of Vzz holds 0.79 electrons, and the two across it 1.06 each on average. These counts move charge from anions to cations, so they compare only between sites with like neighbours, and to about 0.03 electron. In our tests such counts followed large changes of a gradient, but not always those of about 10%. In a few test crystals an s electron was worth about +3.6 mm/s of shift, and a p electron −0.4.", "The remaining notes are on the crystal's structure and ground state.", "The ground state's bands, in r²SCAN, touch or overlap only slightly, and that functional can close a real gap."]}, "run_times": {"this_property": ["r²SCAN single point with electric field gradients, 2 runs (14 atoms): 25 s (192 k-points) and 30 s (450 k-points) on 16 vCPUs (Intel Xeon).", "r²SCAN single point (14 atoms, 192 k-points): 38 s on 16 vCPUs (Intel Xeon).", "Together these used 25 vCPU-minutes."]}}